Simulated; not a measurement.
{"formula": "Tl2PtRh2Se6", "space_group": "C2/m", "property": "Bader charges", "method": {"name": "r²SCAN+rVV10, with Bader's analysis of the density", "program": "our DFT code", "known_error": "In our tests on over 100 crystals, our DFT code's and VASP's mean charges of an element differed by 0.01 e in the median, and by about 0.3 e at most, in perchlorates, where our DFT code's match a calculation with all the electrons."}, "notes": ["A Bader charge is not an oxidation state: in a salt it's usually smaller, and in an alloy it also counts how the atoms share the space.", "Our own script averages the atoms' charges, and gives any maximum of the density on a bond between two like atoms of a non-metal or metalloid to those atoms.", "The values leave out spin–orbit coupling.", "The remaining notes are on the crystal's structure and ground state.", "Without spin–orbit coupling, a narrow gap in r²SCAN+rVV10 of a compound of Sb, Te, Hg or Tl can be too wide as well as too narrow."], "values": {"mean_charges_e": {"Tl": 0.59, "Pt": 0.18, "Rh": 0.35, "Se": -0.34}, "mean_basin_volumes_Å3": {"Tl": 29.6, "Pt": 17.9, "Rh": 15.7, "Se": 25.5}}, "structure": {"cell": {"a": 6.483, "b": 11.272, "c": 7.56, "beta": 106.92}, "sites": [["Tl", "4g", 0, 0.1664, 0], ["Pt", "2c", 0, 0, 0.5], ["Rh", "4h", 0, 0.3319, 0.5], ["Se", "4i", 0.2781, 0, 0.3246], ["Se", "8j", 0.2286, 0.1664, 0.6762]], "relaxed_in": "r²SCAN+rVV10", "starting_structure": "a calculated one from the Alexandria database"}, "ground_state": {"method": "r²SCAN+rVV10", "program": "our DFT code", "energy_above_hull_meV_per_atom": 42, "magnetic_order": "none"}, "run_times": {"this_property": ["Our DFT code, r²SCAN+rVV10 single point with Bader charges (11 atoms, 180 k-points): 24 s on 16 vCPUs (Intel Xeon)."]}}